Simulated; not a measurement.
{"formula": "TbRhIn", "space_group": "P-62m", "property": "optical response and colour of a metal", "method": {"name": "r²SCAN", "program": "our DFT code", "known_error": "In our tests on 21 metals, its reflectance near 633 nm missed the measured one by 4 percentage points in the median, but by 19 to 28 in copper, TiN and AuAl₂, and in an earlier test by 38 in VN."}, "notes": ["The spectrum is that of independent particles, without local fields or spin–orbit coupling. The free electrons' damping isn't calculated, but taken as 0.1 eV. The transitions between bands are smeared by 0.1 eV, and their lifetimes, which would smooth peaks and dips, are left out.", "A reflectance is a flat surface's at normal incidence, and the colour is that of its mirror reflection in daylight. They and ε are means over polarisations. The film is free-standing and has that mean ε, and the sunlight is AM1.5G. The sphere is far smaller than the wavelength, and a value for a range is a mean over photon energy. The dip is the lowest clear local minimum from 390 to 750 nm, and its place is only rough.", "The 4f electrons of Tb are held in the core, so every transition from or to them is missing.", "The lowest plasmon is taken as the first energy at which ε₁ rises through zero with an ε₂ under 2, or under 5 if that zero is sharp. The strongest peak of energy loss can lie far higher. Over 8 eV ε₁ often grazes zero, so the plasmon can be many eV wide, and another zero could have counted. Its energy hasn't been tested against measurement.", "The remaining notes are on the crystal's structure and ground state.", "A real form can lie above another if it is made at high pressure or temperature. DFT can also misrank two forms, as r²SCAN puts rutile above anatase, and hcp Co above bcc.", "Tb is calculated as trivalent, with its 4f electrons held in the core, so their moment and levels are left out. Its PAW file is pslibrary's, regenerated with an added f projector that was set by agreement with VASP."], "caution": "The crystal's structure or ground state is in some doubt; see the notes after the results.", "structure": {"cell": {"a": 7.483, "c": 3.921}, "sites": [["Tb", "3f", 0.4074, 0, 0], ["Rh", "1a", 0, 0, 0], ["Rh", "2d", "1/3", "2/3", 0.5], ["In", "3g", 0.7447, 0, 0.5]], "relaxed_in": "r²SCAN", "starting_structure": "a measured one from the Crystallography Open Database"}, "values": {"unscreened_plasma_energy_of_free_electrons_eV": 3.46, "least_unscreened_plasma_energy_over_polarisations_eV": 2.93, "polarisation_of_plasmon_and_onset": "along c", "lowest_plasmon_eV": 13.16, "interband_onset_eV": null, "reflectance_percent": {"450 nm": 53, "550 nm": 48, "633 nm": 46, "650 nm": 47}, "permittivity_at_633_nm": {"ε1": 1.1, "ε2": 14}, "dip_in_reflectance": {"wavelength_nm": 610, "reflectance_percent": 45}, "interband_ε2": {"0.5 eV": 103, "0.75 eV": 66, "1 eV": 33, "1.25 eV": 27, "1.5 eV": 18, "2 eV": 14, "3 eV": 15, "5 eV": 7.6}, "colour_CIELAB": {"L*": 75, "a*": -1, "b*": -6, "C*": 6}, "sunlight_absorbed_by_an_opaque_piece_percent": 41, "daylight_through_a_10_nm_film_percent": 27, "width_of_hyperbolic_range_eV": 0.0, "absorption_of_a_small_sphere_in_water_um2_per_um3": {"400 to 700 nm": 16, "700 to 1350 nm": 6.4}, "mean_interband_ε2_from_800_to_2500_nm": 45}, "ground_state": {"method": "r²SCAN", "program": "our DFT code", "energy_above_hull_meV_per_atom": 6, "magnetic_order_without_4f_moments": "none"}, "notes_on_the_results": {"notes": ["The free electrons' plasma energy is 3.46 eV (2.9 across c and 4.3 along c). The plasmon is given for light polarised along c, where the crystal conducts best. That polarisation's ε₁ first rises through zero at 1.44 eV, but with an ε₂ of 19 that is too damped to count as a plasmon. The lowest zero that is sharp, or has little loss, is the plasmon at 13.16 eV.", "Up to 8 eV, the mean ε₂ of the transitions between bands has a local peak of 19 at 2.5 eV. For light polarised along c, the ε₂ of the transitions between bands is already over 1 at 0.3 eV, the lowest energy that is looked at, so no onset is given. A clear window, in which it stays under 1 just above the plasmon, is looked for only where the plasmon lies under 5 eV.", "At 633 nm, depending on the polarisation, it reflects 44% across c and 50% along c, a contrast of 6 points.", "The absorption of a small sphere of it in water has no strong, clear peak between 0.5 and 5 eV, but rises to 68 μm² per μm³ by 5 eV. The sphere's plasmon needs ε₁ near −3.5 and a small ε₂.", "From 1.44 eV to 1.72 eV, ε₁ is negative for one polarisation and positive for another, and that is the widest of several such stretches. But to count as hyperbolic it has to be larger in size than ε₂ in both, and no such range is 0.05 eV wide. Within that stretch it comes nearest at 1.52 eV, where ε is −12 + 17i across c and 0.55 + 20i along c.", "The remaining notes are on the crystal's structure and ground state.", "The crystal lies 6 meV per atom above another structure of this formula, one built by analogy with a form of LuRhIn, in space group Pnma."]}, "run_times": {"this_property": ["Our DFT code, r²SCAN single point with independent-particle optics (9 atoms, 396 k-points, 85 empty bands): 50 min on 4 vCPUs (AMD EPYC)."]}}